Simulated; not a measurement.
{"formula": "Cu2O(AsO4)", "space_group": "Pc", "property": "Bader charges", "method": {"name": "r²SCAN, with Bader's analysis of the density", "program": "our DFT code", "known_error": "In our tests on over 100 crystals, our DFT code's and VASP's mean charges of an element differed by 0.01 e in the median, and by about 0.3 e at most, in perchlorates, where our DFT code's match a calculation with all the electrons."}, "notes": ["Sites are numbered by element in the order of the structure's list, and are given only where an element's atoms differ by 0.05 e or more.", "A Bader charge is not an oxidation state: in a salt it's usually smaller, and in an alloy it also counts how the atoms share the space.", "Our own script averages the atoms' charges, and gives any maximum of the density on a bond between two like atoms of a non-metal or metalloid to those atoms.", "The remaining notes are on the crystal's structure and ground state.", "r²SCAN can choose the wrong magnetic order, or give one to a crystal that really has none."], "caution": "The crystal's structure or ground state is in some doubt; see the notes after the results.", "values": {"mean_charges_e": {"Cu": 1.36, "As": 2.81, "O": -1.1}, "charges_of_unlike_sites_e": {"Cu1": 1.32, "Cu2": 1.41, "Cu3": 1.36, "Cu4": 1.34, "O1": -0.93, "O2": -1.14, "O3": -1.16, "O4": -0.94, "O5": -1.18, "O6": -1.15, "O7": -1.15, "O8": -1.15, "O9": -1.14, "O10": -1.11}, "mean_basin_volumes_Å3": {"Cu": 9.2, "As": 7.7, "O": 13.7}}, "structure": {"cell": {"a": 5.791, "b": 8.441, "c": 9.88, "beta": 125.33}, "sites": [["Cu", "2a", 0, 0.1374, 0], ["Cu", "2a", 0.064, 0.2587, 0.3542], ["Cu", "2a", 0.5583, 0.247, 0.3574], ["Cu", "2a", 0.6396, 0.358, 0.7089], ["As", "2a", 0.0337, 0.4937, 0.0958], ["As", "2a", 0.5883, 0.0013, 0.6139], ["O", "2a", 0.1888, 0.1825, 0.2233], ["O", "2a", 0.2392, 0.0382, 0.5249], ["O", "2a", 0.382, 0.4782, 0.1844], ["O", "2a", 0.444, 0.3243, 0.4836], ["O", "2a", 0.6669, 0.0095, 0.9778], ["O", "2a", 0.6743, 0.1747, 0.2218], ["O", "2a", 0.797, 0.1442, 0.7584], ["O", "2a", 0.8416, 0.3527, 0.948], ["O", "2a", 0.9347, 0.3251, 0.4979], ["O", "2a", 0.9447, 0.4778, 0.2318]], "relaxed_in": "r²SCAN", "starting_structure": "a calculated one from the Materials Project"}, "ground_state": {"method": "r²SCAN", "program": "our DFT code", "energy_above_hull_meV_per_atom": 36, "magnetic_order": "antiferromagnetic"}, "notes_on_the_results": {"notes": ["The basins leave out 4% of the cell, where the density is under 0.001 electrons per bohr³.", "The remaining notes are on the crystal's structure and ground state.", "The crystal's relaxation began in space group P2_1/c with 32 atoms in the primitive cell, and didn't keep that symmetry.", "Without a U, the gap in r²SCAN of a compound with moments on an open d shell can be several times too narrow."]}, "run_times": {"this_property": ["Our DFT code, r²SCAN single point with Bader charges (32 atoms, 240 k-points, spin-polarised): 20 min on 16 vCPUs (Intel Xeon)."]}}